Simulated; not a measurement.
{"formula": "AuTeSe4", "space_group": "C2/m", "property": "electric field gradients and quadrupole couplings", "method": {"name": "r²SCAN+rVV10", "program": "dft", "known_error": "These runs use's own PAW data, which differ from the ground state's."}, "notes": ["The gradients are for atoms at rest. Vzz is the tensor's principal value of largest size. A coupling is the size of eQVzz/h, for the isotope's tabulated quadrupole moment Q (Stone, IAEA, INDC(NDS)-0833, 2021). A site's number counts its element's sites in the structure's order.", "Spin–orbit coupling is left out, which can move the gradients at and beside Au and Te. In our tests it moved some heavy elements' by next to nothing, and Bi's in Bi₂Se₃ by over half."], "caution": "Some of these results are doubtful; see the notes after them.", "values": {"sites": {"Au": {"Vzz_1e21_V_per_m2": 33.7, "asymmetry": 0.13, "Vzz_axis": "at 87° to its shortest bond (to Se)", "isotope": "197Au", "quadrupole_coupling_size_MHz": 445, "highest_NQR_line_MHz": 223}, "Te": {"Vzz_1e21_V_per_m2": -93.6, "asymmetry": 0.12}, "Se1": {"Vzz_1e21_V_per_m2": 30.4, "asymmetry": 0.06}, "Se2": {"Vzz_1e21_V_per_m2": 37.2, "asymmetry": 0.62}}}, "structure": {"cell": {"a": 12.603, "b": 3.845, "c": 7.713, "beta": 124.34}, "sites": [["Au", "2a", 0, 0, 0], ["Te", "2d", 0, 0.5, 0.5], ["Se", "4i", 0.1712, 0, 0.7929], ["Se", "4i", 0.3497, 0, 0.7586]], "relaxed_in": "r²SCAN+rVV10", "starting_structure": "a calculated one from the Alexandria database"}, "ground_state": {"method": "r²SCAN+rVV10", "program": "dft", "energy_above_hull_meV_per_atom": 104, "magnetic_order": "none"}, "notes_on_the_results": {"notes": ["By Löwdin's projections in the DFT code, Au's d orbitals hold 9.59 electrons, and dxy + dx²−y² − (dxz + dyz)/2 − dz² is −0.18, with z along the axis of Vzz. These counts move charge from anions to cations, so they compare only between sites with like neighbours, and to about 0.03 electron. A positive imbalance makes Vzz more positive, but uneven p orbitals, which aren't counted, often outweigh it.", "The gradient at Au is less sure than the known error says. Those of linear gold(I) were 11 to 38% too small, and those of square-planar gold(III) up to 1.9 mm/s off, most of all where the measured one is near zero.", "At Te, Se1 and Se2, a coarser mesh of k-points may change the gradient by up to a quarter, or by 0.04 × 10²¹ V/m² where it is small."]}, "run_times": {"this_property": ["r²SCAN+rVV10 single point with electric field gradients (6 atoms, 2,904 k-points): 39 s on 16 vCPUs (Intel Xeon).", "r²SCAN+rVV10 single point with electric field gradients on a coarser k-mesh as a check (6 atoms, 1,344 k-points): 71 s on 4 vCPUs (Intel Xeon).", "r²SCAN+rVV10 single point (6 atoms, 640 k-points): 14 s on 16 vCPUs (Intel Xeon).", "Together these used 19 vCPU-minutes."]}}